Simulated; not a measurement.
{"formula": "Mo2NiRh", "space_group": "Pmmn", "property": "orbital make-up of the electronic states", "method": {"name": "r²SCAN, with Löwdin's projections of the states", "program": "our DFT code", "known_error": "In our tests on 61 crystals, our DFT code and VASP agreed within 0.05 eV on a centre and 1 point on a share nine times in ten, but another choice of orbitals often changes a share by 10 to 60% of itself, and typically moves a centre by 0.1 eV, or by 0.3 for an early metal's d and 0.7 for a metal's p."}, "notes": ["Our DFT code projects the states on free atoms' orbitals, made orthogonal by Löwdin's method, and our own script averages over energy, so counts and shares are approximate.", "A shell's centre is the mean energy of the middle 80% of its filled states, over all its element's atoms, and its marks are the means around their 10% and 90% points. Its count includes its share of the bonds, so a formally empty shell has one too.", "Energies are from the Fermi level, and states are counted down to −12 eV, or −17 for Mo 4d. A shell may have gaps between its marks, so its centre is a mean and needn't be a level. Weight in a distant band can pull a mark far out, and the centre too.", "Densities of states are of both spins, and are converged to about 5%, except beside narrow peaks and in dips. Those at the Fermi level are averaged over about 0.1 eV, so beside a steep edge they take in its tail.", "The rest of the states lies in shells that aren't named, such as most elements' outer s, or in no orbital, as between the atoms. Most metals' empty p shells aren't projected on, so their neighbours' counts and shares take in part of that weight."], "structure": {"origin_choice": 2, "cell": {"a": 4.347, "b": 5.302, "c": 4.756}, "sites": [["Mo", "4e", 0.25, 0.0043, 0.1714], ["Ni", "2a", 0.25, 0.25, 0.6682], ["Rh", "2b", 0.25, 0.75, 0.657]], "relaxed_in": "r²SCAN", "starting_structure": "a calculated one from the Alexandria database"}, "values": {"filled_shells": {"Mo 4d": {"electrons_per_atom": 5.2, "centre_eV": -2.72, "lower_mark_eV": -5.1, "upper_mark_eV": -0.6}, "Ni 3d": {"electrons_per_atom": 8.7, "centre_eV": -2.2, "lower_mark_eV": -4.1, "upper_mark_eV": -1.0}, "Rh 4d": {"electrons_per_atom": 8.1, "centre_eV": -3.42, "lower_mark_eV": -5.1, "upper_mark_eV": -1.2}}, "states_at_the_fermi_level_per_eV_per_atom": 0.62, "mean_states_per_eV_per_atom_in_ranges_from_the_fermi_level": {"−1.5 to 0 eV": 1.17, "−0.3 to 0 eV": 0.64, "0 to 0.3 eV": 0.59, "0 to 1.5 eV": 0.73}, "shares_at_the_fermi_level_percent": {"Mo 4d": 54, "Rh 4d": 19, "Ni 3d": 17, "the rest": 10}, "states_at_the_fermi_level_per_eV_per_atom_of_its_element": {"Mo 4d": 0.68, "Ni 3d": 0.42, "Rh 4d": 0.46}}, "ground_state": {"method": "r²SCAN", "program": "our DFT code", "energy_above_hull_meV_per_atom": 24, "magnetic_order": "none"}, "notes_on_the_results": {"notes": ["Within 1.5 eV of the Fermi level the density of states, per eV and atom and averaged over about 0.1 eV, is highest (1.75) at −1.40 eV. Within 1.5 eV of the Fermi level it is lowest (0.57) at +0.15 eV."]}, "run_times": {"this_property": ["Our DFT code, r²SCAN single point with density of states (8 atoms, 448 k-points, 2,730-point k-mesh for the density of states): 15 s on 16 vCPUs (AMD EPYC)."]}}